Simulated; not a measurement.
{"formula": "AlSb", "crystal": "AlSb", "space_group": "F-43m", "property": "how much a point defect lowers the lattice thermal conductivity", "of": {"defect": "B on Sb's site", "site": "4c (0.25, 0.25, 0.25)", "charge": -2, "unpaired_electrons": 0, "guest's_distance_from_that_site_in_r²SCAN_Å": 0.0, "masses_amu": {"B": 10.8, "Sb": 121.8}, "1e20_per_cm3_as_percent_of_the_atoms": 0.3}, "series": ["Defects on Sb's site in AlSb, at a charge of −2, as scatterers of heat", "B on Sb's site in AlSb, at each charge, as a scatterer of heat", "B on Sb's site in different crystals, at a charge of −2, as a scatterer of heat"], "method": {"programs": "VASP 6.6.1 for the forces, phono3py 4.13 for three-phonon scattering and the Boltzmann equation, FourPhonon 1.3 for four-phonon scattering, and our own scripts for the sum over the three lowest branches, isotope scattering (by Tamura's formula), relaxations, force constants and T-matrix", "steps": ["The defect's spin and starting structure were taken from a separate search of ours in VASP, among several structures. By that search's energies in r²SCAN+rVV10, set against HSE06's band edges, this is its stable charge for Fermi levels from 0.22 to 1.76 eV above the valence-band top, in a gap of 1.76 eV.", "It was relaxed in r²SCAN in supercells of 64 and 216 sites, and from r²SCAN's structure in HSE06 and in PBEsol in 64, each at that method's own lattice constants, in a uniform background charge. Since one k-point can distort a defect in the small supercell, r²SCAN relaxed it there with 4 symmetric ones, and the force that one alone then leaves was taken out of the other two methods' relaxations. Its distances and stretching constants are given for the large supercell in r²SCAN, and for the small one in the other two.", "In each of those, force constants were calculated for the guest and its first neighbours, and for any far-moved or spin-bearing atoms and their neighbours, by moves of ±0.02 Å, with symmetry used for equivalent atoms. HSE06 and PBEsol take the change from the small supercell to the large one from r²SCAN. Further out, to about 12 Å, the change in the force constants comes from the defect's strain and the pure crystal's third-order constants.", "Each phonon's rate of scattering is the T-matrix's, which holds to all orders for one defect in an endless crystal (after Mingo and others, 2010). It's averaged over the defect's orientations, multiplied by the concentration, and added to the phonon's other rates. A rate that is given for a frequency is a weighted mean over the phonons within about 12% of it, each scaled to it as the fourth power (or within about 20% and as the square, for the pure crystal's). So near a sharp resonance it can be far from the rate at that very frequency. Mass and bonds interfere, so their separate parts don't add up to the whole. A resonance here is a frequency at which one scattering channel's phase shift rises through an odd multiple of π/2, where that channel scatters as strongly as it can. It may be sharp or very broad, and is counted only if the shift goes on by at least 0.1π before it falls back. The shifts are found with the crystal's spectrum smoothed over about 0.2% of its highest frequency, so a resonance that needs a sharper feature of that spectrum, such as a flat band's edge, isn't counted. In 200 tests on coarser grids of frequencies and wavevectors, 96% gave the same result within 3%. In the others the lowest resonance moved by up to 60%, or was found on only one grid.", "The pure crystal was relaxed in each method, at 0 K and with no thermal expansion. HSE06's was relaxed in r²SCAN with the hybrid's change in the forces and stress added, as found in a supercell of 64 atoms.", "Its harmonic force constants come from moving each atom by ±0.02 Å, in r²SCAN in a supercell of 216 atoms. HSE06's and PBEsol's are those, plus the method's own difference from r²SCAN in 64 atoms. Each supercell has one k-point, away from Γ, and a cutoff of 420 eV. The dipoles' long-range part has VASP's Born charges in PBEsol, and the electronic permittivity in r²SCAN from our DFT code. It's multiplied by 1.05 in HSE06 and 0.91 in PBEsol, as fitted to their distant force constants.", "Its third- and fourth-order constants were fitted to the forces in small, randomly shaken supercells, in r²SCAN and in PBEsol. HSE06 has no fit of its own. It takes r²SCAN's, with the third order multiplied by 1.04, the ratio of the two methods' cubic forces in one shaken supercell.", "The conductivity is the lattice's alone, with three-phonon, four-phonon and natural isotope scattering, and is a mean over directions unless one is named. Relaxation times were summed over a mesh of 29,791 wavevectors, except in the three lowest branches, which our own script summed over 6,000 distinct ones that crowd towards Γ. There the three- and four-phonon rates are interpolated, with the three-phonon ones near Γ calculated on meshes two and four times as fine. For longer waves than were calculated, both are taken to fall as the square of the frequency. What the full solution of the Boltzmann equation adds to the relaxation times' result was taken from a mesh of 9,261 wavevectors, and the tunnelling between branches was added."], "known_error": "This method missed our pass mark against measurements at 300 K. For 11 impurities that give few free carriers, r²SCAN's added thermal resistivity is typically off by a factor of 1.6, either way, where the mark was 1.5. The worst three are off by 2.5 to 3, and the conductivity itself typically by 22%. Of 21 pairs of their samples that differ clearly, 15 are in the right order. A twelfth impurity gave no result. It's much worse for dopants that give free carriers. For five in Si, 3C-SiC and GaN, the measured added resistivity is typically four times r²SCAN's, and can be far more, probably because the carriers' own scattering is left out. So these values aren't those of a crystal with that many free carriers. The change in the force constants is cut off beyond the nearest atoms, in every method alike. Against r²SCAN's own forces for a frozen sound wave, on ten dopants, that put the bonds' part of the scattering off by about 10% in the middle of the acoustic band, and by a typical factor of 1.5 (2.7 at worst) at the lowest frequencies tested, either way. Against published calculations of 12 defects, r²SCAN's added resistivity is within 40% for nine. For three shallow dopants it's about two to four times smaller than theirs, which we haven't explained."}, "results": {"r²SCAN": {"mean_conductivity_at_300_K_without_free_carriers_W_per_m_K": {"pure": 62.6, "1e17 per cm³": 62.3, "1e18 per cm³": 60.1, "1e19 per cm³": 48.4, "1e20 per cm³": 25.8, "1e21 per cm³": 9.59}, "defects_per_cm3_that_lower_it_by": {"a tenth": 3e+18, "half": 5.8e+19}, "with_1e20_defects_per_cm3": {"fall_at_300_K_percent": 59, "added_thermal_resistivity_at_300_K_m_K_per_kW": 23, "conductivity_at_300_K_with_part_of_the_scattering_W_per_m_K": {"the change of mass alone": 31.7, "the change of the bonds alone": 34.9}, "other_conductivities_W_per_m_K": {"at 200 K": {"pure": 104, "with_defects": 35.4}, "at 400 K": {"pure": 42.9, "with_defects": 20.6}, "at 600 K": {"pure": 25.1, "with_defects": 14.7}, "with boundaries that limit free paths to 20 nm, at 300 K": {"pure": 6.33, "with_defects": 4.05}, "with boundaries that limit free paths to 100 nm, at 300 K": {"pure": 17.9, "with_defects": 8.13}, "with boundaries that limit free paths to 1000 nm, at 300 K": {"pure": 42.6, "with_defects": 15.8}}, "below_which_half_of_the_heat_is_carried_by_relaxation_times_at_300_K": {"frequency_THz": {"pure": 1.9}, "free_path_nm": {"pure": 350}}, "mean_scattering_rates_of_phonons_at_300_K_per_ns": {"0.5 THz": {"by_the_defects": 0.068, "by_their_mass_alone": 0.052, "by_their_bonds_alone": 0.015, "in_the_pure_crystal": 1.5}, "1 THz": {"by_the_defects": 1.3, "by_their_mass_alone": 0.83, "by_their_bonds_alone": 0.38, "in_the_pure_crystal": 2.8}, "1.5 THz": {"by_the_defects": 9.5, "by_their_mass_alone": 4.8, "by_their_bonds_alone": 4.2, "in_the_pure_crystal": 8.6}, "2 THz": {"by_the_defects": 44, "by_their_mass_alone": 18, "by_their_bonds_alone": 29, "in_the_pure_crystal": 19}, "3 THz": {"by_the_defects": 120, "by_their_mass_alone": 78, "by_their_bonds_alone": 68, "in_the_pure_crystal": 14}}}, "lowest_resonance": {"frequency_THz": 3.1}, "the_guest's_neighbours": [{"to": "4 Al", "distance_Å": 2.12, "stretching_constant_eV_per_Å2": 6.9}], "Sb's_neighbours_in_the_pure_crystal": [{"to": "4 Al", "distance_Å": 2.68, "stretching_constant_eV_per_Å2": 5.0}], "principal_stiffnesses_against_moving_that_atom_alone_eV_per_Å2": {"B": [12.3, 12.3, 12.3], "Sb in the pure crystal": [9.1, 9.1, 9.1]}}, "PBEsol": {"mean_conductivity_at_300_K_without_free_carriers_W_per_m_K": {"pure": 40.7, "1e17 per cm³": 40.6, "1e18 per cm³": 40.0, "1e19 per cm³": 35.7, "1e20 per cm³": 21.7, "1e21 per cm³": 8.45}, "defects_per_cm3_that_lower_it_by": {"a tenth": 7.6e+18, "half": 1.2e+20}, "with_1e20_defects_per_cm3": {"fall_at_300_K_percent": 47, "added_thermal_resistivity_at_300_K_m_K_per_kW": 21, "conductivity_at_300_K_with_part_of_the_scattering_W_per_m_K": {"the change of mass alone": 26.2, "the change of the bonds alone": 28.1}, "other_conductivities_W_per_m_K": {"at 200 K": {"pure": 68.7, "with_defects": 30.5}, "at 400 K": {"pure": 28.0, "with_defects": 17.0}, "at 600 K": {"pure": 16.6, "with_defects": 11.7}, "with boundaries that limit free paths to 20 nm, at 300 K": {"pure": 5.02, "with_defects": 3.38}, "with boundaries that limit free paths to 100 nm, at 300 K": {"pure": 12.2, "with_defects": 6.52}, "with boundaries that limit free paths to 1000 nm, at 300 K": {"pure": 25.9, "with_defects": 12.9}}, "below_which_half_of_the_heat_is_carried_by_relaxation_times_at_300_K": {"frequency_THz": {"pure": 1.3}, "free_path_nm": {"pure": 400}}, "mean_scattering_rates_of_phonons_at_300_K_per_ns": {"0.5 THz": {"by_the_defects": 0.087, "by_their_mass_alone": 0.064, "by_their_bonds_alone": 0.021, "in_the_pure_crystal": 1.7}, "1 THz": {"by_the_defects": 1.7, "by_their_mass_alone": 1.0, "by_their_bonds_alone": 0.56, "in_the_pure_crystal": 3.1}, "1.5 THz": {"by_the_defects": 19, "by_their_mass_alone": 8.2, "by_their_bonds_alone": 10, "in_the_pure_crystal": 17}, "2 THz": {"by_the_defects": 88, "by_their_mass_alone": 33, "by_their_bonds_alone": 68, "in_the_pure_crystal": 35}, "3 THz": {"by_the_defects": 190, "by_their_mass_alone": 140, "by_their_bonds_alone": 76, "in_the_pure_crystal": 35}}}, "lowest_resonance": {"frequency_THz": 2.9}, "the_guest's_neighbours": [{"to": "4 Al", "distance_Å": 2.12, "stretching_constant_eV_per_Å2": 6.7}], "Sb's_neighbours_in_the_pure_crystal": [{"to": "4 Al", "distance_Å": 2.67, "stretching_constant_eV_per_Å2": 5.0}], "principal_stiffnesses_against_moving_that_atom_alone_eV_per_Å2": {"B": [12.2, 12.2, 12.2], "Sb in the pure crystal": [8.7, 8.7, 8.7]}}}, "structure": {"host": {"cell_in_Å": {"r²SCAN": {"a": 6.184}, "PBEsol": {"a": 6.169}}, "sites_in_r²SCAN": [["Al", "4a", 0.0, 0.0, 0.0], ["Sb", "4c", 0.25, 0.25, 0.25]], "starting_structure": "a measured one from the Crystallography Open Database"}, "the_guest's_place_in_r²SCAN_as_fractions_of_the_cell": [0.25, 0.25, 0.25], "nearby_atoms_in_r²SCAN_in_Å_from_the_guest_with_x_along_a_and_y_in_the_plane_of_a_and_b": [["B", 0.0, 0.0, 0.0], ["Al", -1.22, 1.23, 1.22], ["Al", -1.22, -1.22, -1.23], ["Al", 1.22, 1.22, -1.22], ["Al", 1.23, -1.22, 1.22], ["Sb", -2.99, -3.0, -0.04], ["Sb", -2.99, -0.03, -3.0], ["Sb", 0.04, -3.0, 2.99], ["Sb", 2.99, 0.03, -2.99], ["Sb", -2.99, 0.04, 2.99], ["Sb", 3.0, 3.0, -0.03], ["Sb", 0.04, 3.0, -2.99], ["Sb", 3.0, -0.03, 2.99], ["Sb", 3.0, -3.0, 0.03], ["Sb", -0.03, -3.0, -3.0], ["Sb", -2.99, 3.0, 0.03], ["Sb", -0.03, 3.0, 2.99]]}, "notes": {"on all the methods": ["These values are for this defect alone, spread at random, with no clusters or precipitates. The higher concentrations may be far more than the crystal can dissolve.", "A charged defect comes with free carriers or with other defects that balance its charge, and their own scattering is left out, as is any heat that carriers conduct. For a shallow dopant, the free carriers can scatter more than the dopant does.", "The charge's pull on the ions is included only within the supercell. In 16 tests in r²SCAN, carrying it on to 11 Å by Coulomb's law typically raised the added resistivity by about 10% (from −4 to +21%), so it's probably a little low here, unless other charges screen that pull. The rates at the lowest frequencies typically rose by half, and at most nearly threefold, while some others fell. In 56 more tests it moved the lowest resonance by over 10% in about a tenth, and at most by a factor of two.", "Spin–orbit coupling is left out.", "In r²SCAN, the added resistivity at 1e20 per cm³ changes by 0.9% without the finest mesh of wavevectors, by relaxation times.", "The pure crystal's own force constants and scattering rates were calculated once beforehand, in 218 core-hours, which the runs below leave out.", "VASP prints its BRMIX warning once in a charged cell's first, rough run, since that starts from neutral atoms' density. That one is harmless."], "on PBEsol": ["Left free, it lost some of the symmetry of r²SCAN's structure in the small supercell, but gained only 1 meV by that. The single k-point lacks that symmetry too and is the likely cause, so it was relaxed again with the symmetry held, and that is the structure used."]}, "run_times": ["r²SCAN relaxation in VASP, 4 runs (64 to 216 atoms): 580 to 1,684 s each on 32 vCPUs (AMD EPYC).", "r²SCAN relaxation in VASP (64 atoms): 98 s on 16 vCPUs (AMD EPYC).", "r²SCAN force constants in VASP (64 atoms): 746 s on 16 vCPUs (AMD EPYC).", "the change in the force constants, and the supercell's stability, 4 runs: 1 to 2 s each on 4 vCPUs (AMD EPYC, Intel Xeon).", "r²SCAN force constants in VASP, 3 runs (216 atoms): 1,520 to 2,210 s each on 32 vCPUs (AMD EPYC, Intel Xeon).", "the T-matrix, and the Boltzmann equation in phono3py, 3 runs: 288 to 442 s each on 16 vCPUs (AMD EPYC, Intel Xeon).", "the scattering's phase shifts, for any resonances, 3 runs: 91 to 104 s each on 16 vCPUs (AMD EPYC).", "HSE06 relaxation in VASP (64 atoms): 534 s on 16 vCPUs (AMD EPYC).", "HSE06 force constants in VASP (64 atoms): 1,966 s on 16 vCPUs (AMD EPYC).", "PBEsol relaxation in VASP, 2 runs (64 atoms): 121 to 224 s each on 16 vCPUs (Intel Xeon).", "PBEsol force constants in VASP (64 atoms): 282 s on 16 vCPUs (AMD EPYC)."]}